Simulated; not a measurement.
{"formula": "Ba6IrPd2", "space_group": "Pnnm", "property": "magnetic ground state among collinear orders", "method": {"name": "r²SCAN", "program": "dft", "known_error": "On metals with no moment on V to Ni or in an f shell in our tests, it told rightly whether a magnet has a net moment or is an antiferromagnet in 4 of 7, gave moments to 7 of 18 that have no magnetic order, and made weak magnets' moments several times too large. Its competing phases and elements may have used any of our builds. Put on one zero, their energies agreed within 0.13 meV per atom in nine of ten, but about one magnetic run in fifty ended in another state."}, "notes": ["The values leave out spin–orbit coupling."], "caution": "Some of these results are doubtful; see the notes after them.", "values": {"magnetic_order": "ferromagnetic", "kind_of_order_is_decided_in_this_method": false, "net_moment_μB_per_formula_unit": 0.45, "magnetisation_T": 0.013, "spin_polarisation_at_fermi_level_percent": -25}, "structure": {"cell": {"a": 7.551, "b": 7.899, "c": 13.333}, "sites": [["Ba", "4g", 0.2151, 0.322, 0], ["Ba", "8h", 0.2326, 0.8366, 0.1616], ["Ir", "2a", 0, 0, 0], ["Pd", "4f", 0, 0.5, 0.1798]], "relaxed_in": "r²SCAN", "starting_structure": "a calculated one from the Alexandria database"}, "ground_state": {"method": "r²SCAN", "program": "dft", "energy_above_hull_meV_per_atom": 17}, "notes_on_the_results": {"notes": ["The polarisation is averaged over about 0.1 eV, and is negative since it favours the minority spin.", "The magnetic order is undecided, since a rougher run with opposed spins, which are slight within the atomic spheres, ended near or below parallel spins and wasn't followed up. The values are for the lowest of the other states. The moment lies between the atoms. DFT often gives a metal weak moments that the real one lacks, so this one's may not be real.", "No state is clearly lower than this one, of those found from six collinear starts. One rougher run, whose opposed spins are slight within the atomic spheres, ended 0.7 meV per Ir or Pd atom below parallel spins, and isn't counted among the other states.", "Its states at the Fermi level have no value with spin–orbit coupling, since the ground state and the further runs with it and without it don't all have the same net moment, which may or may not be the coupling's doing."]}}